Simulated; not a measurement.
{"formula": "AgMgPO4", "space_group": "I-4", "property": "dielectric response", "method": {"name": "r²SCAN perturbation theory, at 0 K", "program": "dft", "known_error": "In our tests against measurements, in r²SCAN, electronic permittivities under 5, in transition metals' compounds, were typically 10% off (4 crystals), and static ones under 20 were 4% off (85, mostly measured at room temperature)."}, "notes": ["The indices and the reflectance, at normal incidence, hold well below the gap and above the vibrations, and the polarisability is by Clausius and Mossotti's relation. A single permittivity is a mean over directions, and the single index and the reflectance follow from the mean electronic permittivity. The principal indices are listed lowest first, and the birefringence is their spread.", "Tensors have x along a and y in the plane of a and b, and a Born tensor is that of the atom at its site's listed position, with a row for each direction of the field.", "The listed frequencies are harmonic, at Γ and transverse, with each degenerate set given once. Stability away from Γ wasn't calculated.", "The static permittivity is for a cell that keeps its shape, so it leaves out any part from a piezoelectric strain.", "The remaining notes are on the crystal's structure and ground state.", "r²SCAN puts Cu's and Ag's filled d levels too high, so such a compound's gap is typically 0.8 to 1.5 eV too narrow, and can close."], "caution": "The crystal's structure or ground state is in some doubt; see the notes after the results.", "structure": {"cell": {"a": 5.133, "c": 7.637}, "sites": [["Ag", "2a", 0, 0, 0], ["Mg", "2b", 0, 0, 0.5], ["P", "2c", 0, 0.5, 0.25], ["O", "8g", 0.133, 0.2917, 0.3646]], "relaxed_in": "r²SCAN", "starting_structure": "a calculated one from the Alexandria database"}, "values": {"static_permittivity": 5.76, "electronic_permittivity": 2.64, "ionic_permittivity": 3.12, "refractive_index": 1.62, "principal_refractive_indices": [1.622, 1.622, 1.628], "birefringence": 0.007, "reflectance_below_the_gap": 0.057, "electronic_polarisability_Å3_per_formula_unit": 8.48, "static_permittivity_tensor": [[5.35, 0, 0], [0, 5.35, 0], [0, 0, 6.57]], "electronic_permittivity_tensor": [[2.63, 0, 0], [0, 2.63, 0], [0, 0, 2.65]], "born_charges_e": [{"site": "Ag", "mean": 1.26, "tensor": [[1.3, 0.13, 0], [-0.13, 1.3, 0], [0, 0, 1.19]]}, {"site": "Mg", "mean": 2.05, "tensor": [[2.08, -0.11, 0], [0.11, 2.08, 0], [0, 0, 1.97]]}, {"site": "P", "mean": 3.29, "tensor": [[3.18, -0.31, 0], [0.31, 3.18, 0], [0, 0, 3.53]]}, {"site": "O", "mean": -1.65, "tensor": [[-1.5, 0.19, -0.45], [0.04, -1.78, 0.49], [-0.39, 0.49, -1.67]]}], "infrared_active_frequencies_cm-1": [82, 97, 174, 335, 401, 490, 560, 609, 1019, 1037], "permittivity_that_each_adds": [0.65, 0.85, 0.03, 0.46, 0.51, 0.04, 0.01, 0.2, 0.15, 0.23], "other_optical_frequencies_cm-1": [347, 385, 975], "highest_polar_longitudinal_frequency_cm-1": 1110}, "ground_state": {"method": "r²SCAN", "program": "dft", "energy_above_hull_meV_per_atom": 38, "magnetic_order": "none"}, "notes_on_the_results": {"notes": ["Of the 3.12 that the ions add to the mean permittivity, 0.85 comes from the vibration at 97 cm⁻¹ (kinetic energy 48% O, 38% Ag and 11% P), 0.65 from that at 82 cm⁻¹ (52% Ag, 26% O, 11% Mg and 11% P) and 0.51 from that at 401 cm⁻¹ (61% Mg and 30% O). The polar vibrations' mean frequency, weighted by what each adds and taken over inverse squares, is 126 cm⁻¹.", "The lowest optical vibration's kinetic energy is 52% Ag, 26% O, 11% Mg and 11% P, and the highest one's 61% O and 39% P.", "The remaining notes are on the crystal's structure and ground state.", "The crystal lies 38 meV per atom above another structure of this formula, one built by analogy with a form of AgCoPO₄, in space group P-1."]}, "run_times": {"this_property": ["r²SCAN DFPT Γ-point phonons, permittivity and Born charges with their ground state (7 atoms, 5×5×5 k-mesh, further k-points of its own for the field's response): 13 s on 16 vCPUs (AMD EPYC)."]}}